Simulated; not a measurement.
{"formula": "C8H11Cl2NPtSe", "space_group": "P-1", "property": "effective masses", "method": {"name": "r²SCAN+rVV10 without spin–orbit coupling or phonons, as the bare bands' conductivity masses, averaged over each edge's carriers at 300 K", "program": "The DFT code and BoltzTraP2 26.3.1"}, "notes": ["A carrier's mass is the harmonic mean over directions.", "The distance to the next band is the least at one k-point, among the states within 0.1 eV of the edge.", "A density-of-states mass gives the effective density of states at 300 K, and can lie under the conductivity mass where a band isn't parabolic.", "Spin–orbit coupling on its heavy atoms can change the masses markedly.", "Values are capped at 50 mₑ. A heavier mass is only rough, and the interpolation's noise can make it far too light.", "Coordinates of k are in the reciprocal axes of the conventional cell.", "The remaining notes are on the crystal's structure and ground state.", "In a crystal of molecules, the gap in r²SCAN+rVV10 was typically 35 to 45% narrower than by G₀W₀ in our tests.", "With spin–orbit coupling a gap in r²SCAN+rVV10 is usually too narrow, so it needn't be nearer the real one than the gap without."], "caution": "Some of these results are doubtful; see the notes after them.", "values": {"electron_mass_mₑ": 2.8, "electron_masses_by_direction_mₑ": {"along [01−1]": 1.6, "along [011]": 2.5, "normal to the bc plane": "over 50"}, "electron_density_of_states_mass_mₑ": 3.7, "effective_density_of_conduction_states_at_300_K_per_cm3": 1.8e+20, "conduction_bottom_at": "zone-boundary point k = (0.5, 0, 0.5)", "distance_to_the_next_conduction_band_eV": 0.16, "hole_mass_mₑ": "over 50", "hole_masses_by_direction_mₑ": {"at 6° from a": 48, "at 6° from c": "over 50", "at 5° from the normal to the ac plane": "over 50"}, "hole_density_of_states_mass_mₑ": 17, "effective_density_of_valence_states_at_300_K_per_cm3": 1.7e+21, "valence_top_at": "zone-boundary point k = (0.5, 0.5, 0)", "distance_to_the_next_valence_band_eV": 0.21}, "structure": {"cell": {"a": 7.786, "b": 8.266, "c": 8.37, "alpha": 84.02, "beta": 87.61, "gamma": 86.13}, "sites": [["N", "2i", 0.25, 0.3233, -0.0081], ["H", "2i", 0.0403, 0.8829, 0.2095], ["H", "2i", -0.0003, 0.4053, 0.7001], ["H", "2i", 0.1239, 0.349, 0.9634], ["H", "2i", 0.1356, 0.8983, 0.6622], ["H", "2i", 0.1658, 0.1438, 0.1668], ["H", "2i", 0.216, 0.4802, 0.4836], ["H", "2i", 0.2493, 0.0678, -0.0127], ["H", "2i", 0.3238, 0.3293, 0.8873], ["H", "2i", 0.3462, 0.9705, 0.4451], ["H", "2i", 0.4621, 0.0052, 0.2106], ["H", "2i", 0.4531, 0.8542, 0.9444], ["Pt", "2i", 0.3238, 0.5003, 0.1232], ["C", "2i", 0.0549, 0.1474, 0.6958], ["C", "2i", 0.0771, 0.3106, 0.6445], ["C", "2i", 0.1529, 0.0259, 0.6243], ["C", "2i", 0.197, 0.3532, 0.5224], ["C", "2i", 0.268, 0.1553, 0.0738], ["C", "2i", 0.2729, 0.0669, 0.5011], ["C", "2i", 0.293, 0.2304, 0.4508], ["C", "2i", 0.4428, 0.1255, 0.1452], ["Se", "2i", 0.4714, 0.293, 0.2914], ["Cl", "2i", 0.1638, 0.6902, 0.9514], ["Cl", "2i", 0.4118, 0.7, 0.2714]], "relaxed_in": "r²SCAN+rVV10", "starting_structure": "a measured one from the Crystallography Open Database"}, "ground_state": {"method": "r²SCAN+rVV10", "program": "dft", "energy_above_hull_meV_per_atom": 164, "magnetic_order": "none"}, "notes_on_the_results": {"notes": ["Electrons, whose edge lies at the zone-boundary point k = (0.5, 0, 0.5): 1.56 mₑ along [01−1], 2.52 along [011] and 63 normal to the bc plane, with a harmonic mean of 2.85. Their density-of-states mass, with all bands and valleys, is 3.72 mₑ. At the edge's own wavevector, the next band lies 0.29 eV higher. Among the states within 0.1 eV of the edge, that vertical distance falls to about 0.16 eV.", "Holes, whose edge lies at the zone-boundary point k = (0.5, 0.5, 0): 48.0 mₑ at 6° from a, 77 at 6° from c and 330 at 5° from the normal to the ac plane, with a harmonic mean of 81. Their density-of-states mass, with all bands and valleys, is 16.9 mₑ. At the edge's own wavevector, the next band lies 0.25 eV lower. Among the states within 0.1 eV of the edge, that vertical distance falls to about 0.21 eV.", "HSE06 puts the valence top at zone-boundary point k = (0.5, 0.5, 0.5), so the holes' masses may differ from these."], "on_the_method": {"known_error": "We have no test on crystals of molecules or on bands as narrow as its holes', whose masses depend strongly on the functional, and whose real carriers often hop as small polarons."}}, "run_times": {"this_property": ["r²SCAN+rVV10 single point with band energies, 5 runs (48 atoms, 3×3×3 k-mesh): from 26 s (bands at 56 k-points) to 61 s (bands at 320 k-points) on 16 vCPUs (Intel Xeon), summing to 4.0 min.", "BoltzTraP2, band interpolation and Boltzmann transport (48 atoms, 5 bands, 547 irreducible k-points): 4 s on 4 vCPUs (AMD EPYC).", "Together these used 64 vCPU-minutes."]}}